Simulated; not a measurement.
{"formula": "LiCaCoH6", "space_group": "F-43m", "property": "spin–orbit splittings at the band edges", "method": {"name": "r²SCAN with spin–orbit coupling", "program": "dft", "known_error": "In our tests on 11 semiconductors with no atom heavier than tellurium, r²SCAN's split-off energies were typically 5% under the measured ones (in Carrier and Wei, arXiv:cond-mat/0403409), while its gaps are usually too narrow, and its spin splittings have had only one test against measurement (Sakano et al., arXiv:1205.3005)."}, "notes": ["The bands, and so the gap, were made self-consistent with spin–orbit coupling, with no atom moved.", "The remaining notes are on the crystal's structure and ground state.", "The gap in r²SCAN is typically 20 to 30% too narrow, by our tests."], "structure": {"cell": {"a": 6.75}, "sites": [["Li", "4a", 0, 0, 0], ["Ca", "4b", 0.5, 0.5, 0.5], ["Co", "4c", 0.25, 0.25, 0.25], ["H", "24g", 0.024, 0.25, 0.25]], "relaxed_in": "r²SCAN", "starting_structure": "a calculated one, made by putting other elements into a structure from the Materials Project or the Crystallography Open Database and relaxing it with the learned potential PET-OMat"}, "values": {"r²SCAN_gap_without_the_coupling_eV": 2.55, "r²SCAN_gap_with_the_coupling_eV": 2.51, "valence_top_at": "X", "conduction_bottom_at": "X", "valence_split_off_energy_eV": 0.1, "valence_spin_splitting_meV": 0, "valence_spin_splitting_coefficient_α_eV_Å": "under 0.05", "conduction_spin_splitting_meV": 0, "conduction_spin_splitting_coefficient_α_eV_Å": "under 0.05"}, "ground_state": {"method": "r²SCAN", "program": "dft", "energy_above_hull_meV_per_atom": 0, "magnetic_order": "none"}, "notes_on_the_results": {"notes": ["Without the coupling, the valence edge at W has three levels within 93 meV. With it, the second pair of levels there lies 106 meV lower than the first, and the third 135 meV lower. That fits one threefold level which the crystal field has split, with a split-off energy of 101 meV, though the levels' orbitals weren't examined. The coupling has the reverse of its sign in p orbitals, so papers often give this energy a minus sign.", "Without the coupling, the conduction edge isn't a threefold level that lies clear of the other bands, so it gets no split-off energy.", "Spins at the valence edge: the band's two branches lie within 1 meV of each other. Near X they have no splitting that is linear in k, or one with a coefficient under 0.05 eV Å. The fit gives about 0.005, which is too small to be resolved here.", "Spins at the conduction edge: the band's two branches lie within 1 meV of each other. Near X they have no splitting that is linear in k, or one with a coefficient under 0.05 eV Å. The fit gives about 0.021, which is too small to be resolved here."]}, "run_times": {"this_property": ["r²SCAN+SOC single point with band energies (9 atoms, 5×5×5 k-mesh, with a search for the band edges over many further k-points): 6 s on 16 vCPUs (AMD EPYC)."]}}